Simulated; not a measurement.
{"formula": "Ba2SnF8", "space_group": "C2/m", "property": "surface energy and band edges", "of": {"face": "(1 1 0)", "termination": "F, with Ba at 0.47 Å beneath it as cut"}, "method": {"name": "r²SCAN on a slab, with HSE06 for the band edges that are marked so", "program": "dft", "known_error": "In our tests on ten faces, ionisation energies were on average 0.4 eV off in HSE06 and 0.8 in r²SCAN, and up to 1.1 and 1.7 too low (MgO), and seven faces' affinities 0.3 and 0.4 eV off on average, and up to 0.9 and 1.2; the surface energy is untested."}, "notes": ["The band edges are the crystal's own, and leave out the face's states in the gap.", "The cut breaks 12.5 Ba–F (2.56 to 2.72 Å) bonds per nm², for the two new faces together.", "The slab is bare and stoichiometric. A learned potential (PET-OMat) chose its cut and starting positions, from which r²SCAN relaxed it, with its middle held. A reconstruction may have been missed.", "The values leave out spin–orbit coupling.", "The remaining notes are on the crystal's structure and ground state.", "The gap of a halide in r²SCAN is typically 25 to 35% too narrow, by our tests."], "structure": {"cell": {"a": 10.735, "b": 8.048, "c": 4.952, "beta": 109.13}, "sites": [["Ba", "4i", 0.3363, 0, 0.6409], ["Sn", "2a", 0, 0, 0], ["F", "4i", 0.1121, 0, 0.7611], ["F", "4i", 0.4111, 0, 0.1928], ["F", "8j", 0.1197, 0.1707, 0.2442]], "relaxed_in": "r²SCAN", "starting_structure": "a calculated one from the Alexandria database", "slab": {"atoms": 33, "thickness_A": 18.9, "surface_cell": {"a": 4.95, "b": 6.71, "gamma": 74.8}}}, "values": {"surface_energy_J_per_m2": 0.46, "ionisation_energy_eV": 7.42, "electron_affinity_eV": 2.02, "ionisation_energy_hse06_eV": 8.44, "electron_affinity_hse06_eV": 1.72, "gap_at_face_eV": 5.0, "filled_surface_states_above_valence_top_eV": 0.4, "tensile_surface_stress_averaged_over_directions_N_per_m": 1.0, "outer_atoms_move_out_from_slab_middle_A": {"F": 0.08}}, "ground_state": {"method": "r²SCAN", "program": "dft", "energy_above_hull_meV_per_atom": 35, "magnetic_order": "none"}, "run_times": {"this_property": ["The learned potential PET-OMat, first guess at the structure, which DFT may not use (11 atoms): 9 s on 4 vCPUs (AMD EPYC).", "The learned potential PET-OMat, screening and relaxations of candidate slabs, 3 runs (at most 128 atoms): from 49 s (1 face) to 5.4 min (12 faces) on 16 vCPUs, summing to 7.2 min.", "r²SCAN relaxation in a fixed cell, 6 runs (cell with vacuum): from 14 s (22 atoms, 12 k-points, 7 steps) to 35 s (55 atoms, 9 k-points, 6 steps) on 16 vCPUs (Intel Xeon), summing to 2.4 min.", "r²SCAN single point, 8 runs: from 9 s (11 atoms, 54 k-points) to 44 s (33 atoms, 9 k-points, cell with vacuum) on 4 vCPUs (Intel Xeon), summing to 3.4 min.", "r²SCAN single point, 4 runs (cell with vacuum): from 9 s (22 atoms, 15 k-points) to 29 s (33 atoms, 15 k-points) on 16 vCPUs (Intel Xeon), summing to 81 s.", "r²SCAN single point with band energies, 3 runs (cell with vacuum): from 36 s (55 atoms, 9 k-points, bands at 13 k-points) to 56 s (33 atoms, 15 k-points, bands at 29 k-points) on 16 vCPUs (Intel Xeon), summing to 2.2 min.", "r²SCAN single point with band energies, 2 runs (11 atoms, 36 k-points, bands at 1 k-point): 8 to 9 s each on 4 vCPUs (Intel Xeon).", "HSE06 single point with band energies (11 atoms, 36 k-points, bands at 1 k-point): 12 s on 16 vCPUs (Intel Xeon).", "HSE06 single point, 3 runs (cell with vacuum): from 28 s (22 atoms, 6 k-points) to 56 s (33 atoms, 6 k-points) on 16 vCPUs (Intel Xeon), summing to 1.9 min.", "Together these used 4.3 vCPU-hours.", "These runs were for 3 cuts of its faces together."]}}